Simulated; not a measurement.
{"formula": "MoO3", "space_group": "P6_3/m", "property": "point defect", "of": {"defect": "O vacancy", "site": ["O", "6h", 0.0141, 0.2818, 0.25]}, "method": {"name": "DD-RSH-CAM supercell at one k-point, with the atoms held where r²SCAN left them after a search in PBEsol, and corrected for its size", "program": "VASP 6.6.1, with our DFT code for the band gap and the permittivities, and pydefect 0.10.1 for the correction", "known_error": "Seven anion vacancies' levels were 0.2 eV from measured ones on average."}, "notes": ["Charges from +2 to −2 were calculated, in a supercell of 72 atoms whose images lie 10.7 Å apart. There, at one mean-value k-point, away from Γ, VASP relaxed nine defect structures with PBEsol, and then, with r²SCAN, the best at each charge that the defect held. A relaxation stops, often at its first step in the second functional, once it is predicted to gain under 4 meV more in the first or 8 meV in the second, and that gain is counted. One that runs out of steps may have up to 50 meV left. The size correction (after Kumagai and Oba) uses a static permittivity of 7.7 to 15.1 by axis. Of three sites it is on the one that is lowest at a charge of +2, by 0.02 and 0.19 eV in PBEsol. Its other charges were started only there, and on another site its levels may differ.", "VASP then ran DD-RSH-CAM on four of the defect's structures and on the perfect cell, with the atoms held. Those are the states that were stable in r²SCAN or might become so, and the hybrid hasn't tested any other charge. The valence-band top is the perfect cell's highest level, moved by r²SCAN's step from its k-point to the true top, and the gap of 6.0 eV is DD-RSH-CAM's by our DFT code. DD-RSH-CAM's share of exact exchange falls from 100% at short range to 27% at long range, which is the inverse of the crystal's electronic permittivity, and is half way between at 0.4 Å. Where a band edge is made of d levels whose shell isn't full, DD-RSH-CAM's gap can be far too wide: by 1 to 3 eV in the monoxides from MnO to NiO (Liu et al., 2020, J. Phys.: Condens. Matter 32, 015502). In our tests it is 0.7 eV too wide in TiO₂, whose shell is empty, and in LiCoO₂, whose cobalt has no moment, it is 6.5 eV where HSE06 gives 4.2.", "The remaining notes are on the crystal's structure and ground state.", "In a wide-gap oxide of Ti, V, Nb, Ta, Mo or W, the gap in r²SCAN is typically 0 to 15% below the measured edge of absorption, by our tests."], "caution": "Some of these results are doubtful; see the notes after them.", "structure": {"cell": {"a": 10.745, "c": 3.692}, "sites": [["Mo", "6h", 0.1086, 0.461, 0.25], ["O", "6h", 0.0141, 0.2818, 0.25], ["O", "6h", 0.2153, 0.7155, 0.25], ["O", "6h", 0.5013, 0.422, 0.25]], "relaxed_in": "r²SCAN", "starting_structure": "a calculated one from the Open Quantum Materials Database"}, "values": {"host_band_gap_eV": 6.03, "stable_charges": [2, 1, 0], "transition_levels": [{"charges": "+2/+1", "above_valence_band_eV": 2.97, "below_conduction_band_eV": 3.06}, {"charges": "+1/0", "above_valence_band_eV": 4.69, "below_conduction_band_eV": 1.34}]}, "ground_state": {"method": "r²SCAN", "program": "our DFT code", "energy_above_hull_meV_per_atom": 45, "magnetic_order": "none"}, "notes_on_the_results": {"notes": ["As the Fermi level rises through the gap, the defect's charge goes from +2 to +1, then 0. (+2/+1) lies 2.97 eV above the valence-band top and 3.06 eV below the conduction-band bottom. (+1/0) lies 4.69 eV above the valence-band top and 1.34 eV below the conduction-band bottom. No negative state was found to be stable in the gap.", "Counting from the valence-band top, the study from r²SCAN's energies, in HSE06's gap of 4.3 eV, has (+2/+1) at 1.97 eV; (+1/0) unsettled at 3.54 eV. That puts (+2/+1) 2.35 eV below HSE06's conduction-band bottom. That study's energy at a charge of +1 isn't plain r²SCAN's, whose self-interaction tends to spread a carrier. The trapped electron's energy is taken from its orbital, as calculated in the same structure without that carrier.", "At a charge of +2, its nearest Mo (at first 1.67 Å away) moves about 0.6 Å outwards. At a charge of +1, with one unpaired electron and 68% of the atoms' spin on one Mo, its nearest Mo (at first 1.67 Å away) moves about 0.65 Å outwards. At a charge of 0, its nearest Mo (at first 1.67 Å away) moves about 0.65 Å outwards.", "At a charge of +1, DD-RSH-CAM leaves a force of 3.7 eV/Å, net of any in the perfect cell, on an atom, so that state might gain up to some tenths of an eV by relaxing. With self-interaction taken out, the study in r²SCAN traps an electron 2.35 eV from the conduction-band bottom, at a charge of +1. Methods can differ by half an eV or more on such a carrier, even on one structure.", "The remaining notes are on the crystal's structure and ground state.", "The crystal lies 45 meV per atom above another structure of this formula, one from the Materials Project in space group P2_1/c.", "Another structure of this formula, a measured one (COD 9014987) in space group Pnma, lies 17 meV per atom below the crystal."]}, "run_times": {"this_property": ["Our DFT code, r²SCAN DFPT permittivity and Born charges with their ground state (24 atoms, 54 k-points, further k-points of its own for the field's response): 18 s on 16 vCPUs (AMD EPYC).", "Our DFT code, RPA@r²SCAN dielectric matrix at one q-point with its ground state (24 atoms, 3 k-points, 1,540 empty bands, 150 eV screening cutoff): 74 s on 16 vCPUs (Intel Xeon).", "Our DFT code, DD-RSH-CAM single point (24 atoms, 20 k-points): 60 s on 16 vCPUs (Intel Xeon).", "Our DFT code, DD-RSH-CAM's screened stand-in single point with band energies, 2 runs (24 atoms, 20 k-points): 64 s (bands at 1 k-point) and 2.3 min (bands at 2 k-points) on 16 vCPUs (Intel Xeon).", "Our DFT code, r²SCAN single point (24 atoms, 54 k-points): 16 s on 4 vCPUs (Intel Xeon).", "Our DFT code, HSE06 single point with band energies, 2 runs (24 atoms, 20 k-points): 56 s (bands at 1 k-point) and 1.8 min (bands at 2 k-points) on 16 vCPUs (Intel Xeon).", "Our DFT code, r²SCAN single point with band energies (24 atoms, 72 k-points, bands at 4 k-points): 12 s on 4 vCPUs (Intel Xeon).", "Our DFT code, r²SCAN DFPT Γ-point phonons, permittivity and Born charges with their ground state (24 atoms, 54 k-points, further k-points of its own for the field's response): 58 s on 16 vCPUs (AMD EPYC).", "pydefect, finite-size charge corrections, 17 runs: 2 to 3 s each on 4 vCPUs, summing to 38 s.", "Its runs, timed or not, include those on the perfect crystal, and the semilocal search for the defect's structures."]}}